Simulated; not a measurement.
{"formula": "Mn2N", "space_group": "P-31m", "property": "magnetic ground state among collinear orders", "method": {"name": "r²SCAN", "program": "dft", "known_error": "On metals of V to Ni other than oxides and halides in our tests, it told rightly whether a magnet has a net moment or is an antiferromagnet in 82 of 96, made strong magnets' net moments 14% too large on average, and gave moments to 13 of 22 that have no magnetic order. Its competing phases and elements may have used any of our builds. Put on one zero, their energies agreed within 0.13 meV per atom in nine of ten, but about one magnetic run in fifty ended in another state."}, "notes": ["The moments are spins alone, and a site's is that within a sphere whose radius is about 0.4 of its atom's shortest bond.", "A label such as N1 counts that element's sites, in the structure's order.", "Plain r²SCAN's moments in the antiferromagnetic metals that we tested were about right where the measured ones are large, but 1 to 2 μB too high where those are about 2 μB or less. Plain r²SCAN also gives moments, small or large, to many metals that have no magnetic order.", "r²SCAN's large moments on Mn made several metals' volumes over 5% too large in our tests."], "caution": "Some of these results are doubtful; see the notes after them.", "values": {"magnetic_order": "antiferromagnetic", "kind_of_order_is_decided_in_this_method": true, "net_moment_μB_per_formula_unit": 0.0, "site_moments_μB": {"Mn": [3.16, -3.16, 3.09, -3.09], "N1": [0.07, -0.07]}, "list_of_orders": [{"order": "the ground state's order (spins opposed in 2/3 of the other Mn–Mn pairs at 2.76 Å, 2/3 of the bridged Mn–Mn pairs at 2.77 Å, 2/3 of the Mn–Mn pairs at 2.85 Å, none at 3.98 Å and none at 4.03 Å)", "energy_meV_per_magnetic_atom": -203}, {"order": "spins opposed in none of the other Mn–Mn pairs at 2.76 Å, 2/3 of the bridged Mn–Mn pairs at 2.77 Å, 59% of the Mn–Mn pairs at 2.85 Å, none at 3.98 Å and 2/3 at 4.03 Å", "energy_meV_per_magnetic_atom": -178}, {"order": "spins opposed in all of the other Mn–Mn pairs at 2.76 Å, 1/3 of the bridged Mn–Mn pairs at 2.77 Å, 63% of the Mn–Mn pairs at 2.85 Å, all at 3.98 Å and 1/3 at 4.03 Å", "energy_meV_per_magnetic_atom": -103}, {"order": "parallel spins", "energy_meV_per_magnetic_atom": 0}, {"order": "spins opposed in all of the other Mn–Mn pairs at 2.76 Å, all of the bridged Mn–Mn pairs at 2.77 Å, 1/3 of the Mn–Mn pairs at 2.85 Å, all at 3.98 Å and all at 4.03 Å", "energy_meV_per_magnetic_atom": 30}]}, "structure": {"cell": {"a": 4.99, "c": 4.63}, "sites": [["Mn", "6k", 0.3329, 0, 0.2473], ["N", "1a", 0, 0, 0], ["N", "2d", "1/3", "2/3", 0.5]], "relaxed_in": "r²SCAN", "starting_structure": "a calculated one from the Alexandria database"}, "ground_state": {"method": "r²SCAN", "program": "dft", "energy_above_hull_meV_per_atom": 43}, "notes_on_the_results": {"notes": ["By their coarse meshes of k-points, the list's energies can be several meV off.", "Another structure of this formula, one built by analogy in space group P4_2/mnm, lies 38 meV per atom below the crystal.", "Spins are opposed in 2/3 of the Mn–Mn pairs at 2.83 Å and in 2/3 at 2.88 Å. The spins form alternating (100) layers, 1.4 Å apart. The pairs that N bridges at over 140° are Mn–N–Mn at 4.03 Å (180°) and 4.07 Å (180°), all parallel.", "This is the lowest state found from 33 collinear starts. The list's distances and energies, per Mn, are from rougher runs with fewer k-points, on one structure close to the final one. With the two compared states relaxed and with the full k-points, this state lies 175 meV per Mn below parallel spins. The list leaves out further states, from −3.4 up.", "In its magnetic order, a distortion strains the crystal by up to 0.6% and shifts atoms by up to 0.04 Å, which is averaged out in the structure that is given. Before that averaging, 1/3 of Mn has 3 N (1 at 1.97 and 2 at 2.06 Å) and 2/3 has 3 N (1 at 1.99, 1 at 2.04 and 1 at 2.05 Å)."]}}